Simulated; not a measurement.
{"formula": "MgPd2Pt", "space_group": "Fm-3m", "property": "plasma frequency and Fermi velocity", "method": {"name": "r²SCAN", "program": "The DFT code and BoltzTraP2 26.3.1", "known_error": "In our tests on 28 metals, its plasma frequencies missed the measured ones by 13% in the median and were mostly too high, most of all in the magnets Fe and FeSn, at 1.7 and 2.6 times the measured."}, "notes": ["BoltzTraP2 interpolated the bands from 1771 irreducible k-points. The sums over the Fermi surface are at 300 K, without spin–orbit coupling. The plasma frequency is Drude's, unscreened. All electrons are taken to have one mean free path λ, which isn't calculated. Correlations that make electrons heavier are left out."], "values": {"plasma_frequency_eV": 2.38, "rms_fermi_velocity_1e5_m_per_s": 2.96, "resistivity_times_mean_free_path_1e-16_ohm_m2": 29.0}, "structure": {"cell": {"a": 6.274}, "sites": [["Mg", "4a", 0, 0, 0], ["Pd", "8c", 0.25, 0.25, 0.25], ["Pt", "4b", 0.5, 0.5, 0.5]], "relaxed_in": "r²SCAN", "starting_structure": "a calculated one from the Alexandria database"}, "ground_state": {"method": "r²SCAN", "program": "dft", "energy_above_hull_meV_per_atom": 97, "magnetic_order": "none"}, "notes_on_the_results": {"notes": ["On their own k-mesh, these sums have 0.38 states per eV and atom at the Fermi level.", "The remaining notes are on the crystal's structure and ground state.", "Another structure of this formula, one from OQMD in space group P4/mmm, lies 94 meV per atom below the crystal."]}, "run_times": {"this_property": ["r²SCAN single point with band energies, 8 runs (4 atoms, 9×9×9 k-mesh): from 7 s (bands at 56 k-points) to 23 s (bands at 680 k-points) on 4 vCPUs (Intel Xeon), summing to 1.8 min.", "r²SCAN single point with band energies (4 atoms, 9×9×9 k-mesh, bands at 1,771 k-points): 11 s on 16 vCPUs (Intel Xeon).", "BoltzTraP2, band interpolation and Boltzmann transport, 5 runs (4 atoms, 5 bands): from 11 s (56 irreducible k-points) to 51 s (1,771 irreducible k-points) on 4 vCPUs (Intel Xeon), summing to 1.8 min.", "Together these used 17 vCPU-minutes."]}}